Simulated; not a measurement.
{"formula": "LiSrPuBr6", "space_group": "P-31c", "property": "band gap", "method": {"name": "HSE06, without phonons or spin–orbit coupling", "program": "dft", "known_error": "We have no test on such magnets, and in our tests on four magnetic dioxides of actinides HSE06 missed the measured gap by 0.3 eV on average."}, "notes": ["The least direct gap is taken within one spin.", "Spin–orbit coupling, which is left out, splits a partly filled f shell, and may change this gap markedly.", "The remaining notes are on the crystal's structure and ground state.", "A partly filled 5f shell has several states in r²SCAN, and a calculation can end in one that is up to 0.1 eV per atom above the lowest, with another gap and another ranking of the magnetic orders.", "r²SCAN puts the filled 5f levels of plutonium too high and the empty ones too low, so the real gap may be much wider than r²SCAN's, as it was by 1.5 to 2 eV in our tests of three dioxides.", "r²SCAN+rVV10 can choose the wrong magnetic order, or give one to a crystal that really has none."], "caution": "The crystal's structure or ground state is in some doubt; see the notes after the results.", "structure": {"cell": {"a": 7.134, "c": 13.171}, "sites": [["Li", "2c", "1/3", "2/3", 0.25], ["Sr", "2b", 0, 0, 0], ["Pu", "2d", "2/3", "1/3", 0.25], ["Br", "12i", 0.0146, 0.3606, 0.1293]], "relaxed_in": "r²SCAN+rVV10", "starting_structure": "a calculated one from the Alexandria database"}, "values": {"band_gap_eV": 3.43, "gap_type": "indirect", "valence_top_at": "Γ", "conduction_bottom_at": "M", "least_direct_gap_eV": 3.46, "least_direct_gap_at": "Γ", "band_gap_with_spin_orbit_eV": null}, "ground_state": {"method": "r²SCAN+rVV10", "program": "dft", "energy_above_hull_meV_per_atom": 42, "band_gap_eV": 1.1, "band_gap_with_spin_orbit_eV": 0.95, "magnetic_order": "ferromagnetic", "kind_of_order_is_decided_in_this_method": false}, "notes_on_the_results": {"notes": ["Both edges belong to the majority spin.", "HSE06 with spin–orbit coupling isn't set up here for magnets. The change that the coupling makes in r²SCAN+rVV10 would leave a gap of 3.28 eV, but what it does to this partly filled shell there needn't hold in HSE06.", "The remaining notes are on the crystal's structure and ground state.", "The ground state's moments on plutonium are the spins alone, without the orbital moments that spin–orbit coupling brings. The real moments on plutonium, and their order, may be quite different, or they may vanish.", "The magnetic order is undecided, since the lowest states are too close to rank with confidence.", "A distortion to a lower symmetry strains the crystal by up to 0.5%, which is averaged out in the structure that is given."]}, "run_times": {"this_property": ["HSE06 single point with band energies, 2 runs (18 atoms, 18 k-points, bands at 4 k-points, spin-polarised): 7.3 to 14 min each on 32 vCPUs (Intel Xeon).", "PBEsol+U single point, 2 runs (18 atoms, 4 k-points, spin-polarised): 36 to 64 s each on 4 vCPUs (Intel Xeon).", "PBEsol+U search for the lowest filling of the orbitals (18 atoms, 4 k-points, spin-polarised, light settings): 3.7 min on 4 vCPUs (Intel Xeon).", "Together these used 12 vCPU-hours."]}}